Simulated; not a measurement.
{"formula": "Zn2(TeO3)F2", "space_group": "Pnma", "property": "band gap under pressure", "method": {"name": "r²SCAN, from cells of slightly less and more volume with the shape and atoms relaxed, at 0 K", "program": "dft", "known_error": "In our tests of r²SCAN on nine mostly stiff crystals without moments, the gap's dE/d ln V was on average 1.0 eV from the measured one and its dE/dP 7 meV per GPa, though a soft crystal's error per GPa can be many times that."}, "notes": ["The slopes leave out spin–orbit coupling, which can change them.", "The remaining notes are on the crystal's structure and ground state.", "The gap in r²SCAN is typically 20 to 30% too narrow, by our tests."], "caution": "Some of these results are doubtful; see the notes after them.", "values": {"gap_slope_with_pressure_meV_per_GPa": 3.0, "gap_slope_with_log_volume_eV": -0.24, "least_direct_gap_slope_with_log_volume_eV": -0.93, "hydrostatic_bulk_modulus_GPa": 81.2}, "structure": {"cell": {"a": 7.452, "b": 10.166, "c": 5.246}, "sites": [["Zn", "8d", 0.0835, 0.0694, 0.2415], ["Te", "4c", 0.3003, 0.25, 0.6851], ["O", "4c", 0.1489, 0.25, 0.3896], ["O", "8d", 0.0413, 0.6166, 0.086], ["F", "8d", 0.162, 0.5421, 0.5701]], "relaxed_in": "r²SCAN", "starting_structure": "a guess, made by putting other elements into another crystal's structure, and relaxing or resizing it with learned potentials"}, "ground_state": {"method": "r²SCAN", "program": "dft", "energy_above_hull_meV_per_atom": 0, "band_gap_eV": 4.35, "band_gap_with_spin_orbit_eV": 4.31, "magnetic_order": "none"}, "notes_on_the_results": {"notes": ["With 2% less and more volume (steps of 0.02 in ln V), and the shape and atoms relaxed, the pressure changes by +1.72 and −1.53 GPa, which is a bulk modulus of 81.2 GPa. Each 1% of volume changes a by 0.40%, b by 0.19% and c by 0.41%.", "The r²SCAN gap changes by +1 meV when squeezed and by −9 meV when stretched, so dE/d ln V is −0.24 eV and dE/dP is 3.0 meV per GPa. The two sides differ, so that slope is rough.", "The least direct gap changes by +20 meV when squeezed and by −17 meV when stretched, so its dE/d ln V is −0.93 eV and its dE/dP is 11.4 meV per GPa.", "A slope of under 1 eV in the volume is within the method's error, so even its sign is unsure."]}, "run_times": {"this_property": ["r²SCAN relaxation in a fixed cell, 6 runs (32 atoms, 96 k-points): from 12 s (4 steps) to 42 s (5 steps) on 16 vCPUs, summing to 2.5 min.", "r²SCAN single point with band energies, 3 runs (32 atoms, 45 k-points, bands at 30 k-points): 6 to 12 s each on 16 vCPUs, summing to 25 s.", "Together these used 46 vCPU-minutes."]}}